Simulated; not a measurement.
{"material": "Cr₃Ga on 3C-SiC(001)", "family": "contacts to silicon carbide", "design": {"semiconductor": "3C-SiC", "face": "(001)", "contact": "Cr3Ga"}, "name": "Cr₃Ga on 3C-SiC(001)", "semiconductor": "3C-SiC", "semiconductor_face": "(001)", "contact": "Cr3Ga", "contact_structure": "relaxed from COD 1524415", "contact_space_group": "Pm-3n", "spin": "none, so any magnetic order is left out", "terminating_element": null, "segregated_element": null, "method": "Periodic cells of alternating semiconductor and contact, each with two interfaces and its own orientation of the contact, which takes the strain. The learned potential PET-MAD chose each cell's endings and arrangement. Our DFT code then relaxed all but the semiconductor's middle in r²SCAN (PAW, 480 eV). A barrier joins r²SCAN's Fermi level to the bulk's HSE06 band edges through the electrostatic potential in that middle, with spin–orbit coupling in the valence edge. It and the interface energy are means of the cell's two interfaces. The interface energy is against the bulk semiconductor and the strained contact, whose strain energy is the learned potential's, at the chemical potentials given, which are in the middle of any range that is left free, and against the pure element for any added atoms. That with no reservoir has each cell at the potentials that favour it least, of those that the two crystals allow. A relaxation has settled once its forces are under 0.12 eV/Å and the next step promises under 0.03 eV, or once they are under 0.35 eV/Å and two steps have gained under 0.03 eV.", "check_against_measurements": {"summary": "This method failed its comparison with measurements on such contacts. Against 8 published barriers of cleanly laid or reacted contacts on bare 6H-SiC, it was 0.39 eV off (root mean square), and 0.18 eV too high on average. Seven more, on oxygen-covered 3C-SiC, were 0.71 eV too low. Over all 15, the difference between two contacts was 0.51 eV off, which is worse than the 0.41 eV of predicting none, and had the right sign in only 12 of 23 pairs that differ by 0.2 eV or more. Most compounds, and interface energies, are unchecked. The calculated gaps are 0.11 to 0.14 eV under the measured ones in Hara's thesis (Kyoto University). So these values are this method's, and aren't known to be a real contact's.", "properties": {}}, "notes": ["with one cell, the barrier is that of the arrangement found, and another search could give a different one", "every interface is clean and at 0 K; the search lets the outer 3 to 4 Å of each crystal mix, which for a reactive metal can take up most or all of the contact, as that may be only 11 Å thick", "the search is short and can miss the lowest arrangement, and the barriers have no image lowering or band bending", "the k-mesh is shifted to leave out the zone's centre, so states at a band's very edge aren't sampled; a negative barrier means that the Fermi level lies in the band, and its size is rough", "VASP supplied the band edges' small steps from the k-mesh to the true extrema, and the spin–orbit shift"], "electron_barrier_eV": 0.24, "hole_barrier_eV": 1.98, "hse06_band_gap_eV": 2.22, "interface_energy_J_per_m2": 2.48, "interface_energy_with_no_reservoir_J_per_m2": 2.84, "values_are": "means over the cells", "cells_without_a_result": 0, "barrier_standard_error_eV": 0.27, "barrier_standard_error_is": "from the 0.27 eV by which such a contact's cells usually scatter", "chemical_potentials_against_the_elements_eV": {"Si": -0.36, "C": -0.36, "Cr": -0.03, "Ga": -0.1}, "cells": [{"contact_face": "(110)", "contact_strains_percent": [1.4, -4.4], "area_angstrom2": 56.9, "formula": "C60Cr48Ga20Si66", "electron_barrier_eV": 0.24, "hole_barrier_eV": 1.98, "interface_energy_J_per_m2": 2.48, "k_mesh": [4, 4, 1], "largest_force_eV_per_angstrom": 0.06, "relaxation_settled": true, "thickest_mixed_layer_angstrom": 0.0, "contact_atoms": 68, "contact_atoms_over_3.6_angstrom_from_the_semiconductors": 50, "structure_from_the_learned_potential": {"lattice_angstrom": [[6.157, 0.0, 0.0], [0.0, 9.236, 0.0], [1.542, 2.28, 38.335]], "species": ["Ga", "Ga", "Ga", "Ga", "Cr", "Cr", "Cr", "Cr", "Cr", "Cr", "Cr", "Cr", "Cr", "Cr", "Cr", "Cr", "Ga", "Ga", "Ga", "Ga", "Si", "Si", "Si", "Si", "Si", "Si", "C", "C", "C", "C", "C", "C", "Si", "Si", "Si", "Si", "Si", "Si", "C", "C", "C", "C", "C", "C", "Si", "Si", "Si", "Si", "Si", "Si", "C", "C", "C", "C", "C", "C", "Si", "Si", "Si", "Si", "Si", "Si", "C", "C", "C", "C", "C", "C", "Si", "Si", "Si", "Si", "Si", "Si", "C", "C", "C", "C", "C", "C", "Si", "Si", "Si", "Si", "Si", "Si", "C", "C", "C", "C", "C", "C", "Si", "Si", "Si", "Si", "Si", "Si", "C", "C", "C", "C", "C", "C", "Si", "Si", "Si", "Si", "Si", "Si", "C", "C", "C", "C", "C", "C", "Si", "Si", "Si", "Si", "Si", "Si", "C", "C", "C", "C", "C", "C", "Si", "Si", "Si", "Si", "Si", "Si", "C", "C", "C", "C", "C", "C", "Si", "Si", "Si", "Si", "Si", "Si", "Ga", "Ga", "Ga", "Ga", "Cr", "Cr", "Cr", "Cr", "Cr", "Cr", "Cr", "Cr", "Cr", "Cr", "Cr", "Cr", "Ga", "Ga", "Ga", "Ga", "Cr", "Cr", "Cr", "Cr", "Cr", "Cr", "Cr", "Cr", "Cr", "Cr", "Cr", "Cr", "Ga", "Ga", "Ga", "Ga", "Cr", "Cr", "Cr", "Cr", "Cr", "Cr", "Cr", "Cr", "Cr", "Cr", "Cr", "Cr"], "cartesian_positions_angstrom": [[3.108, 5.801, -15.365], [6.127, 3.466, -15.37], [3.111, 1.19, -15.258], [6.129, 8.077, -15.25], [3.864, 3.49, -14.393], [5.369, 5.774, -14.383], [3.842, 8.117, -14.382], [5.395, 1.151, -14.379], [1.542, 4.629, -13.878], [1.544, 0.018, -13.727], [1.516, 2.346, -13.736], [1.562, 6.918, -13.725], [3.871, 5.822, -12.956], [5.375, 3.442, -12.96], [3.544, 1.327, -12.622], [5.723, 7.934, -12.61], [2.936, 3.661, -12.039], [0.15, 5.596, -12.035], [3.099, 8.119, -12.019], [-0.012, 1.151, -12.017], [4.623, 4.621, -10.391], [1.358, 7.736, -10.402], [1.724, 1.51, -10.396], [4.828, 7.73, -10.346], [4.395, 1.513, -10.346], [1.541, 4.621, -10.273], [4.63, 6.169, -9.285], [4.603, 3.075, -9.285], [1.558, 6.195, -9.265], [1.52, 3.05, -9.262], [1.539, 9.239, -9.248], [4.617, 9.24, -9.229], [6.141, 3.06, -8.182], [3.094, 6.184, -8.182], [0.007, 6.156, -8.17], [3.07, 3.089, -8.168], [3.075, 9.221, -8.161], [6.16, 0.022, -8.162], [6.157, 4.61, -7.098], [3.077, 4.634, -7.097], [0.005, 7.7, -7.087], [3.073, 1.544, -7.087], [6.149, 1.548, -7.072], [3.085, 7.694, -7.072], [1.538, 4.62, -5.994], [4.618, 4.62, -5.994], [1.541, 7.695, -5.987], [1.537, 1.545, -5.986], [4.625, 7.698, -5.986], [4.611, 1.542, -5.986], [1.54, 3.084, -4.902], [1.538, 6.156, -4.902], [1.539, 0.002, -4.902], [4.616, 3.083, -4.903], [4.619, 6.157, -4.903], [4.618, 0.002, -4.9], [3.079, 0.0, -3.81], [3.079, 3.079, -3.81], [3.079, 6.157, -3.81], [6.157, 0.0, -3.81], [6.157, 3.079, -3.81], [6.157, 6.157, -3.81], [3.079, 1.539, -2.721], [3.079, 4.618, -2.721], [3.079, 7.696, -2.721], [6.157, 1.539, -2.721], [6.157, 4.618, -2.721], [6.157, 7.696, -2.721], [4.618, 7.696, -1.633], [4.618, 1.539, -1.633], [4.618, 4.618, -1.633], [1.539, 7.696, -1.633], [1.539, 1.539, -1.633], [1.539, 4.618, -1.633], [4.618, 0.0, -0.544], [4.618, 3.079, -0.544], [4.618, 6.157, -0.544], [1.539, 0.0, -0.544], [1.539, 3.079, -0.544], [1.539, 6.157, -0.544], [0.0, 6.157, 0.544], [0.0, 0.0, 0.544], [0.0, 3.079, 0.544], [3.079, 6.157, 0.544], [3.079, 0.0, 0.544], [3.079, 3.079, 0.544], [0.0, 7.696, 1.633], [0.0, 1.539, 1.633], [0.0, 4.618, 1.633], [3.079, 7.696, 1.633], [3.079, 1.539, 1.633], [3.079, 4.618, 1.633], [1.539, 4.618, 2.721], [1.539, 7.696, 2.721], [1.539, 1.539, 2.721], [4.618, 4.618, 2.721], [4.618, 7.696, 2.721], [4.618, 1.539, 2.721], [1.539, 6.157, 3.81], [1.539, 0.0, 3.81], [1.539, 3.079, 3.81], [4.618, 6.157, 3.81], [4.618, 0.0, 3.81], [4.618, 3.079, 3.81], [3.078, 3.073, 4.901], [3.08, 6.159, 4.901], [3.079, -0.002, 4.896], [6.158, 3.073, 4.898], [6.157, 6.159, 4.897], [6.158, -0.002, 4.893], [6.157, 4.616, 5.982], [3.08, 4.616, 5.989], [6.157, 7.703, 5.99], [0.0, 1.528, 5.991], [3.083, 1.527, 5.996], [3.075, 7.703, 5.997], [4.623, 4.605, 7.068], [1.536, 4.624, 7.067], [4.62, 7.709, 7.077], [1.539, 1.52, 7.077], [4.625, 1.525, 7.088], [1.533, 7.703, 7.087], [4.612, 6.158, 8.132], [1.546, 3.07, 8.131], [4.636, 3.059, 8.178], [1.521, 6.168, 8.178], [1.532, 9.228, 8.213], [4.626, 0.0, 8.214], [3.059, 3.068, 9.219], [3.099, 6.156, 9.218], [0.052, 3.068, 9.247], [6.107, 6.156, 9.247], [3.078, 9.23, 9.298], [6.158, 9.229, 9.332], [3.079, 4.612, 10.271], [6.158, 4.612, 10.304], [3.065, 1.558, 10.361], [3.093, 7.666, 10.361], [0.088, 1.556, 10.417], [6.071, 7.667, 10.418], [1.526, 7.278, 11.32], [4.634, 1.943, 11.322], [4.598, 4.33, 11.325], [1.561, 4.889, 11.328], [1.626, 1.522, 11.592], [4.533, 7.699, 11.591], [1.443, 3.464, 13.201], [4.708, 5.752, 13.198], [4.637, 0.86, 13.325], [1.513, 8.365, 13.321], [1.933, 5.891, 13.91], [4.223, 3.326, 13.918], [2.093, 1.302, 14.11], [4.067, 7.916, 14.103], [0.024, 6.932, 14.975], [6.134, 2.279, 14.984], [6.155, 4.603, 14.997], [6.158, 9.224, 15.107], [2.33, 3.464, 15.545], [3.832, 5.742, 15.542], [3.852, 1.116, 15.669], [2.308, 8.099, 15.661], [1.583, 5.762, 16.513], [4.58, 3.449, 16.526], [1.571, 1.174, 16.585], [4.584, 8.036, 16.575], [5.362, 5.742, 17.315], [5.354, 1.14, 17.368], [0.796, 8.07, 17.356], [0.805, 3.47, 17.327], [3.075, 4.603, 18.146], [3.084, 9.227, 18.178], [3.066, 6.905, 18.156], [3.092, 2.303, 18.171], [0.788, 5.75, 18.936], [0.792, 1.147, 18.99], [5.37, 8.074, 18.967], [5.371, 3.448, 18.961], [4.626, 5.758, 19.758], [4.617, 1.144, 19.813], [1.535, 8.064, 19.777], [1.543, 3.453, 19.793], [2.306, 5.756, 20.584], [2.28, 1.146, 20.622], [3.855, 8.063, 20.594], [3.878, 3.453, 20.615], [6.138, 4.595, 21.402], [6.182, 9.234, 21.412], [6.156, 6.91, 21.377], [6.164, 2.296, 21.441], [3.859, 5.752, 22.18], [3.886, 1.166, 22.271], [2.304, 8.074, 22.189], [2.281, 3.426, 22.26]]}, "structure_relaxed_in_r2scan": {"lattice_angstrom": [[6.157, 0.0, 0.0], [0.0, 9.236, 0.0], [1.54, 2.297, 38.423]], "species": ["Ga", "Ga", "Ga", "Ga", "Cr", "Cr", "Cr", "Cr", "Cr", "Cr", "Cr", "Cr", "Cr", "Cr", "Cr", "Cr", "Ga", "Ga", "Ga", "Ga", "Si", "Si", "Si", "Si", "Si", "Si", "C", "C", "C", "C", "C", "C", "Si", "Si", "Si", "Si", "Si", "Si", "C", "C", "C", "C", "C", "C", "Si", "Si", "Si", "Si", "Si", "Si", "C", "C", "C", "C", "C", "C", "Si", "Si", "Si", "Si", "Si", "Si", "C", "C", "C", "C", "C", "C", "Si", "Si", "Si", "Si", "Si", "Si", "C", "C", "C", "C", "C", "C", "Si", "Si", "Si", "Si", "Si", "Si", "C", "C", "C", "C", "C", "C", "Si", "Si", "Si", "Si", "Si", "Si", "C", "C", "C", "C", "C", "C", "Si", "Si", "Si", "Si", "Si", "Si", "C", "C", "C", "C", "C", "C", "Si", "Si", "Si", "Si", "Si", "Si", "C", "C", "C", "C", "C", "C", "Si", "Si", "Si", "Si", "Si", "Si", "C", "C", "C", "C", "C", "C", "Si", "Si", "Si", "Si", "Si", "Si", "Ga", "Ga", "Ga", "Ga", "Cr", "Cr", "Cr", "Cr", "Cr", "Cr", "Cr", "Cr", "Cr", "Cr", "Cr", "Cr", "Ga", "Ga", "Ga", "Ga", "Cr", "Cr", "Cr", "Cr", "Cr", "Cr", "Cr", "Cr", "Cr", "Cr", "Cr", "Cr", "Ga", "Ga", "Ga", "Ga", "Cr", "Cr", "Cr", "Cr", "Cr", "Cr", "Cr", "Cr", "Cr", "Cr", "Cr", "Cr"], "cartesian_positions_angstrom": [[3.13, 5.8, -15.395], [6.106, 3.451, -15.398], [3.121, 1.16, -15.299], [6.112, 8.089, -15.292], [3.842, 3.465, -14.437], [5.393, 5.783, -14.432], [3.837, 8.084, -14.373], [5.398, 1.169, -14.382], [1.539, 4.626, -13.962], [1.541, 0.009, -13.76], [1.517, 2.36, -13.802], [1.56, 6.888, -13.8], [3.931, 5.756, -12.98], [5.306, 3.492, -12.977], [3.538, 1.293, -12.678], [5.686, 7.952, -12.684], [2.871, 3.627, -12.082], [0.208, 5.618, -12.08], [3.091, 8.088, -12.031], [-0.018, 1.158, -12.037], [4.618, 4.614, -10.464], [1.367, 7.73, -10.396], [1.71, 1.506, -10.399], [4.825, 7.728, -10.362], [4.411, 1.509, -10.363], [1.538, 4.618, -10.282], [4.635, 6.152, -9.313], [4.599, 3.08, -9.308], [1.559, 6.189, -9.261], [1.519, 3.047, -9.262], [1.54, 9.236, -9.251], [4.618, 9.237, -9.232], [6.133, 3.054, -8.19], [3.102, 6.181, -8.19], [0.006, 6.147, -8.175], [3.071, 3.087, -8.173], [3.079, 9.211, -8.163], [6.157, 0.025, -8.163], [6.156, 4.604, -7.098], [3.079, 4.631, -7.098], [0.005, 7.696, -7.091], [3.074, 1.538, -7.089], [6.145, 1.546, -7.069], [3.09, 7.69, -7.069], [1.539, 4.618, -5.999], [4.618, 4.618, -5.997], [1.542, 7.692, -5.992], [1.536, 1.544, -5.992], [4.627, 7.696, -5.988], [4.609, 1.539, -5.987], [1.541, 3.081, -4.902], [1.538, 6.154, -4.903], [1.539, 0.0, -4.904], [4.615, 3.081, -4.902], [4.621, 6.155, -4.902], [4.618, -0.0, -4.899], [3.079, 0.0, -3.81], [3.079, 3.079, -3.81], [3.079, 6.157, -3.81], [6.157, 0.0, -3.81], [6.157, 3.079, -3.81], [6.157, 6.157, -3.81], [3.079, 1.539, -2.721], [3.079, 4.618, -2.721], [3.079, 7.696, -2.721], [6.157, 1.539, -2.721], [6.157, 4.618, -2.721], [6.157, 7.696, -2.721], [4.618, 7.696, -1.633], [4.618, 1.539, -1.633], [4.618, 4.618, -1.633], [1.539, 7.696, -1.633], [1.539, 1.539, -1.633], [1.539, 4.618, -1.633], [4.618, 0.0, -0.544], [4.618, 3.079, -0.544], [4.618, 6.157, -0.544], [1.539, 0.0, -0.544], [1.539, 3.079, -0.544], [1.539, 6.157, -0.544], [0.0, 6.157, 0.544], [0.0, 0.0, 0.544], [0.0, 3.079, 0.544], [3.079, 6.157, 0.544], [3.079, 0.0, 0.544], [3.079, 3.079, 0.544], [0.0, 7.696, 1.633], [0.0, 1.539, 1.633], [0.0, 4.618, 1.633], [3.079, 7.696, 1.633], [3.079, 1.539, 1.633], [3.079, 4.618, 1.633], [1.539, 4.618, 2.721], [1.539, 7.696, 2.721], [1.539, 1.539, 2.721], [4.618, 4.618, 2.721], [4.618, 7.696, 2.721], [4.618, 1.539, 2.721], [1.539, 6.157, 3.81], [1.539, 0.0, 3.81], [1.539, 3.079, 3.81], [4.618, 6.157, 3.81], [4.618, 0.0, 3.81], [4.618, 3.079, 3.81], [3.077, 3.074, 4.905], [3.08, 6.163, 4.904], [3.078, -0.001, 4.9], [6.158, 3.074, 4.9], [6.156, 6.163, 4.9], [6.157, -0.0, 4.896], [6.158, 4.618, 5.979], [3.077, 4.619, 5.988], [6.157, 7.707, 5.992], [-0.001, 1.528, 5.991], [3.082, 1.527, 5.999], [3.074, 7.708, 6.001], [4.623, 4.608, 7.069], [1.533, 4.628, 7.07], [4.621, 7.713, 7.084], [1.536, 1.522, 7.083], [4.625, 1.528, 7.095], [1.531, 7.709, 7.096], [4.614, 6.159, 8.124], [1.542, 3.075, 8.125], [4.636, 3.065, 8.177], [1.52, 6.172, 8.177], [1.53, 9.233, 8.222], [4.626, 0.004, 8.22], [3.054, 3.072, 9.215], [3.103, 6.164, 9.215], [0.054, 3.069, 9.25], [6.102, 6.167, 9.25], [3.079, 9.237, 9.312], [6.156, 9.237, 9.354], [3.078, 4.618, 10.251], [6.157, 4.618, 10.294], [3.065, 1.572, 10.365], [3.091, 7.666, 10.361], [0.084, 1.572, 10.435], [6.072, 7.665, 10.432], [1.53, 7.28, 11.344], [4.626, 1.957, 11.348], [4.597, 4.359, 11.317], [1.56, 4.876, 11.318], [1.631, 1.535, 11.612], [4.523, 7.706, 11.609], [1.518, 3.506, 13.215], [4.641, 5.735, 13.206], [4.616, 0.86, 13.332], [1.54, 8.381, 13.321], [1.912, 5.919, 13.899], [4.273, 3.321, 13.891], [2.077, 1.312, 14.089], [4.073, 7.923, 14.086], [0.014, 6.946, 14.98], [6.146, 2.285, 14.99], [6.147, 4.617, 15.015], [6.164, 9.238, 15.113], [2.302, 3.469, 15.545], [3.843, 5.759, 15.526], [3.837, 1.116, 15.642], [2.323, 8.114, 15.627], [1.599, 5.789, 16.502], [4.557, 3.445, 16.515], [1.581, 1.185, 16.588], [4.576, 8.038, 16.57], [5.376, 5.738, 17.33], [5.376, 1.146, 17.372], [0.773, 8.087, 17.369], [0.793, 3.488, 17.327], [3.072, 4.611, 18.162], [3.088, 9.234, 18.18], [3.066, 6.916, 18.178], [3.092, 2.313, 18.184], [0.79, 5.755, 18.928], [0.78, 1.162, 18.993], [5.377, 8.088, 18.958], [5.365, 3.447, 18.964], [4.629, 5.764, 19.775], [4.608, 1.148, 19.827], [1.533, 8.078, 19.792], [1.543, 3.462, 19.807], [2.303, 5.771, 20.63], [2.28, 1.154, 20.676], [3.853, 8.067, 20.64], [3.878, 3.461, 20.66], [6.143, 4.605, 21.428], [6.172, 9.238, 21.432], [6.154, 6.921, 21.418], [6.161, 2.307, 21.451], [3.839, 5.754, 22.196], [3.864, 1.179, 22.28], [2.32, 8.087, 22.202], [2.289, 3.43, 22.278]]}}], "notes_on_the_results": {"notes": ["the search could add or remove atoms at the chemical potentials given, as if from a reservoir, and the interface energy includes what that gained; had the two crystals been their only source, with pure elements left over, the same cells would give 2.84 J/m², or less if those elements reacted in turn"]}, "run_times": ["structure search with the learned potential PET-MAD, 3 runs (130 to 194 atoms): 637 to 1,116 s each on 16 vCPUs (AMD EPYC).", "r²SCAN relaxation in our DFT code (194 atoms): 276 s on 16 vCPUs (Intel Xeon).", "r²SCAN single point in our DFT code (194 atoms): 2,199 s on 16 vCPUs (Intel Xeon)."]}